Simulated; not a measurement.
{"formula": "La8PtIn2", "space_group": "C2/m", "property": "orbital make-up of the electronic states", "method": {"name": "r²SCAN, with Löwdin's projections of the states", "program": "our DFT code", "known_error": "In our tests on 61 crystals, our DFT code and VASP agreed within 0.05 eV on a centre and 1 point on a share nine times in ten, but another choice of orbitals often changes a share by 10 to 60% of itself, and typically moves a centre by 0.1 eV, or by 0.3 for an early metal's d and 0.7 for a metal's p."}, "notes": ["Our DFT code projects the states on free atoms' orbitals, made orthogonal by Löwdin's method, and our own script averages over energy, so counts and shares are approximate.", "A shell's centre is the mean energy of the middle 80% of its filled states, over all its element's atoms, and its marks are the means around their 10% and 90% points. Its count includes its share of the bonds, so a formally empty shell has one too.", "Energies are from the Fermi level, and states are counted down to −12 eV, or −17 for La 5d, In 5s and In 5p. A shell may have gaps between its marks, so its centre is a mean and needn't be a level. Weight in a distant band can pull a mark far out, and the centre too.", "Densities of states are of both spins, and are converged to about 5%, except beside narrow peaks and in dips. Those at the Fermi level are averaged over about 0.1 eV, so beside a steep edge they take in its tail.", "The rest of the states lies in shells that aren't named, such as most elements' outer s, or in no orbital, as between the atoms. Most metals' empty p shells aren't projected on, so their neighbours' counts and shares take in part of that weight.", "The d shell of La is wide enough to take in part of the neighbours' states, so its weight in the filled states and at the Fermi level can be too high.", "The f shell of La is empty in the free atom, so its count is mixed in from other states, and its weight in the filled states and at the Fermi level depends much on the projection.", "These states are calculated without spin–orbit coupling, which would split In 5p and Pt 5d."], "structure": {"cell": {"a": 18.999, "b": 5.598, "c": 6.985, "beta": 108.51}, "sites": [["La", "4i", 0.0932, 0, 0.4156], ["La", "4i", 0.1518, 0, 0.9357], ["La", "4i", 0.2876, 0, 0.7582], ["La", "4i", 0.4938, 0, 0.2196], ["Pt", "2a", 0, 0, 0], ["In", "4i", 0.3242, 0, 0.3102]], "relaxed_in": "r²SCAN", "starting_structure": "a calculated one from the Alexandria database"}, "values": {"filled_shells": {"La 5d": {"electrons_per_atom": 2.3, "centre_eV": -1.36, "lower_mark_eV": -4.3, "upper_mark_eV": -0.2}, "La 4f": {"electrons_per_atom": 0.1, "centre_eV": -1.08, "lower_mark_eV": -3.8, "upper_mark_eV": -0.1}, "Pt 5d": {"electrons_per_atom": 8.8, "centre_eV": -3.72, "lower_mark_eV": -3.9, "upper_mark_eV": -3.2}, "In 5s": {"electrons_per_atom": 1.1, "centre_eV": -5.38, "lower_mark_eV": -5.6, "upper_mark_eV": -4.8}, "In 5p": {"electrons_per_atom": 2.1, "centre_eV": -1.4, "lower_mark_eV": -2.1, "upper_mark_eV": -0.6}}, "states_at_the_fermi_level_per_eV_per_atom": 0.87, "mean_states_per_eV_per_atom_in_ranges_from_the_fermi_level": {"−1.5 to 0 eV": 1.04, "−0.3 to 0 eV": 0.91, "0 to 0.3 eV": 0.77, "0 to 1.5 eV": 1.48}, "shares_at_the_fermi_level_percent": {"La 5d": 74, "La 4f": 9, "In 5p": 5, "Pt 5d": 2, "the rest": 10}, "states_at_the_fermi_level_per_eV_per_atom_of_its_element": {"La 5d": 0.89, "La 4f": 0.11, "Pt 5d": 0.2, "In 5s": 0.017, "In 5p": 0.21}}, "ground_state": {"method": "r²SCAN", "program": "our DFT code", "energy_above_hull_meV_per_atom": 34, "magnetic_order": "none"}, "notes_on_the_results": {"notes": ["Within 1.5 eV of the Fermi level the density of states, per eV and atom and averaged over about 0.1 eV, is highest (2.78) at the upper end of that range. Within 1.5 eV of the Fermi level it is lowest (0.66) at the lower end of that range."]}, "run_times": {"this_property": ["Our DFT code, r²SCAN single point with density of states (11 atoms, 294 k-points, 1,440-point k-mesh for the density of states): 1.7 min on 16 vCPUs (AMD EPYC)."]}}